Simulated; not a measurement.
{"formula": "SrBi6O4(PO4)4", "space_group": "P-1", "property": "surface energy and band edges", "of": {"face": "(0 0 1)", "termination": "Bi, with O at 0.65 Å beneath it as cut"}, "method": {"name": "r²SCAN on a slab, with HSE06 for the band edges that are marked so", "program": "dft", "known_error": "In our tests on ten faces, ionisation energies were on average 0.4 eV off in HSE06 and 0.8 in r²SCAN, and up to 1.1 and 1.7 too low (MgO), and seven faces' affinities 0.3 and 0.4 eV off on average, and up to 0.9 and 1.2; the surface energy is untested."}, "notes": ["The cut parts a slightly buckled plane of atoms, and a face that ends in the whole plane can have very different values.", "The cut breaks 8.1 Bi–O (2.29 to 2.44 Å) bonds per nm², besides 12.2 Bi–O (2.72 to 3.12 Å) contacts, for the two new faces together.", "The slab is bare and stoichiometric. A learned potential (PET-OMat) chose its cut and starting positions, from which r²SCAN relaxed it, with its middle held. A reconstruction may have been missed.", "The remaining notes are on the crystal's structure and ground state.", "With spin–orbit coupling a gap in r²SCAN is usually too narrow, so it needn't be nearer the real one than the gap without."], "structure": {"cell": {"a": 6.979, "b": 7.625, "c": 9.215, "alpha": 107.25, "beta": 93.22, "gamma": 112.18}, "sites": [["Sr", "1a", 0, 0, 0], ["Bi", "2i", 0.1941, 0.6954, 0.6731], ["Bi", "2i", 0.3322, 0.1262, 0.5102], ["Bi", "2i", 0.4352, 0.7892, 0.0837], ["P", "2i", 0.0475, 0.2684, 0.7581], ["P", "2i", 0.3456, 0.3982, 0.2576], ["O", "2i", 0.0477, 0.7891, 0.4142], ["O", "2i", 0.1228, 0.8269, 0.1556], ["O", "2i", 0.1288, 0.261, 0.2782], ["O", "2i", 0.1493, 0.5005, 0.8333], ["O", "2i", 0.2123, 0.1779, 0.76], ["O", "2i", 0.3226, 0.9057, 0.9011], ["O", "2i", 0.353, 0.3261, 0.0844], ["O", "2i", 0.3737, 0.6196, 0.314], ["O", "2i", 0.4449, 0.9702, 0.6343], ["O", "2i", 0.4805, 0.6218, 0.6457]], "relaxed_in": "r²SCAN", "starting_structure": "a measured one from the Crystallography Open Database", "slab": {"atoms": 93, "thickness_A": 25.9, "surface_cell": {"a": 6.98, "b": 7.62, "gamma": 112.2}}}, "values": {"surface_energy_J_per_m2": 0.58, "ionisation_energy_eV": 6.06, "electron_affinity_eV": 1.92, "ionisation_energy_hse06_eV": 6.61, "electron_affinity_hse06_eV": 1.68, "gap_at_face_eV": 4.15, "tensile_surface_stress_averaged_over_directions_N_per_m": 0.1, "outer_atoms_move_out_from_slab_middle_A": {"Bi": -0.31}}, "ground_state": {"method": "r²SCAN", "program": "dft", "energy_above_hull_meV_per_atom": 0, "magnetic_order": "none"}, "notes_on_the_results": {"notes": ["The values leave out spin–orbit coupling, which takes the crystal's gap from 4.15 to 3.60 eV, and can move both band edges.", "The remaining notes are on the crystal's structure and ground state.", "Without spin–orbit coupling, a wide gap in r²SCAN of an oxide of Bi is typically within about 10% of the measured edge of absorption."]}, "run_times": {"this_property": ["The learned potential PET-OMat, first guess at the structure, which DFT may not use (31 atoms): 16 s on 4 vCPUs (AMD EPYC).", "The learned potential PET-OMat, screening and relaxations of candidate slabs, 4 runs: from 3.4 min (at most 128 atoms, 1 face) to 17 min (at most 128 atoms, 17 faces) on 16 vCPUs, summing to 31 min.", "r²SCAN relaxation in a fixed cell, 4 runs (cell with vacuum): from 29 s (62 atoms, 9 k-points, 10 steps) to 2.2 min (124 atoms, 4 k-points, 14 steps) on 16 vCPUs (AMD EPYC), summing to 4.8 min.", "r²SCAN single point, 3 runs: from 24 s (31 atoms, 3×3×3 k-mesh) to 72 s (62 atoms, 9 k-points, cell with vacuum) on 4 vCPUs (Intel Xeon), summing to 2.4 min.", "r²SCAN single point, 5 runs: from 10 s (31 atoms, 36 k-points) to 67 s (124 atoms, 4 k-points, cell with vacuum) on 16 vCPUs (AMD EPYC), summing to 2.6 min.", "r²SCAN single point with band energies (93 atoms, 9 k-points, bands at 20 k-points, cell with vacuum): 85 s on 16 vCPUs (AMD EPYC).", "r²SCAN single point with band energies, 2 runs (31 atoms, 18 k-points, bands at 1 k-point): 15 to 19 s each on 4 vCPUs (AMD EPYC).", "HSE06 single point with band energies (31 atoms, 18 k-points, bands at 4 k-points): 44 s on 16 vCPUs (AMD EPYC).", "HSE06 single point (62 atoms, 4 k-points, cell with vacuum): 64 s on 16 vCPUs (AMD EPYC).", "Together these used 11 vCPU-hours.", "These runs were for 3 cuts of its faces together."]}}